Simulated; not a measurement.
{"formula": "Hf5MnCo4", "space_group": "P4/mmm", "property": "magnetocrystalline anisotropy and orbital moments", "method": {"name": "r²SCAN with spin–orbit coupling, in the projected form, by second variation, summed by tetrahedra", "program": "dft", "known_error": "On 20 ferromagnetic metals in our tests, given their measured structures and orders, it had the measured easy direction for 16 and the anisotropy constant within a factor of two for 10, but another order can reverse its sign. r²SCAN has no unique form for spins that can tilt. On 60 random magnets with small cells, in the DFT code but with smearing, older PAW data and coarser k-meshes, the spin–orbit part in its multicollinear form, which we trust less, differed from the projected form's by a median of 21%, and had the other sign for 6. In the projected form, second variation came within 10% of self-consistent runs for 56 of the 58 of those that had both."}, "notes": ["The anisotropy field is 2K/M, the magnetic hardness is √(K/μ₀M²), and the bound on the energy product is for a coercivity as large as that field.", "With so heavy an element, second variation can be a third off a self-consistent result.", "The anisotropy is for 0 K, and includes the dipolar energy. We haven't tested the orbital moments against measurements.", "An element's sites are numbered as they come in the structure.", "The remaining notes are on the crystal's structure and ground state.", "r²SCAN puts the magnetic metals Cr, Fe and Co too low in energy beside many of their compounds, so one that has been made can seem unstable, most of all where that element is among its competing phases.", "r²SCAN can give a metal moments that are too large, or that the real one lacks, and can choose the wrong order."], "structure": {"cell": {"a": 3.16, "c": 15.821}, "sites": [["Hf", "1a", 0, 0, 0], ["Hf", "2g", 0, 0, 0.2009], ["Hf", "2g", 0, 0, 0.403], ["Mn", "1d", 0.5, 0.5, 0.5], ["Co", "2h", 0.5, 0.5, 0.0999], ["Co", "2h", 0.5, 0.5, 0.2989]], "relaxed_in": "r²SCAN", "starting_structure": "a calculated one from the Alexandria database"}, "values": {"anisotropy_constant_MJ_per_m3": 1.43, "anisotropy_energy_meV_per_magnetic_atom": 0.35, "easy_axis": "c", "direction_is_clear_of_the_k_point_error": true, "anisotropy_field_T": 15, "magnetic_hardness_parameter": 5.51, "bound_on_the_energy_product_kJ_per_m3": 12, "spin_magnetisation_T": 0.24, "orbital_moments_μB": {"spins along c": {"Hf1": -0.014, "Hf2": -0.013, "Hf3": 0.0, "Mn": -0.005, "Co1": 0.066, "Co2": 0.06}, "spins along a": {"Hf1": -0.017, "Hf2": -0.017, "Hf3": -0.005, "Mn": 0.003, "Co1": 0.065, "Co2": 0.059}}}, "ground_state": {"method": "r²SCAN", "program": "dft", "energy_above_hull_meV_per_atom": 27, "magnetic_order": "ferrimagnetic"}, "notes_on_the_results": {"notes": ["Spin–orbit coupling is added to the collinear state by second variation. In r²SCAN the spin moments within atomic spheres are Hf1 −0.20, Hf2 −0.20, Hf3 −0.06, Mn −0.30, Co1 1.44, Co2 1.34 μB.", "The easy axis is c. Spins at right angles to it, along a, cost 0.353 meV per magnetic atom more, so K = 1.43 MJ/m³, to within about 0.20 from the k-points and how they are summed.", "In meV per magnetic atom, the energy along a less that along c is made of +0.314 from spin–orbit coupling in second variation with smearing, +0.042 from removing the smearing and −0.004 from the dipolar fields between the atoms (without a sample's shape). Half the change in each element's spin–orbit energy is Hf +0.405, Mn −0.021, Co −0.036. That splits what two elements cause together equally between them, and would add up to the first part if second order were exact.", "Orbital moments are means over a site's atoms, projected on orthogonalised (Löwdin) atomic orbitals, in second variation, and positive where parallel to the atom's spin.", "The dipolar part is summed over the spin density of the run without spin–orbit coupling. It leaves out each atom's field on itself, taking an atom to be all the points that lie nearest to it. With touching spheres as the atoms, it would be −0.003 meV per magnetic atom, in place of −0.004.", "In its projected form, r²SCAN sees the spin density only along the direction that is being tested, so a tilt of the spins away from that direction has no exchange field.", "The finest k-mesh has 7,776 points. The directions' energies are summed on it by tetrahedra, which have no smearing but converge more slowly with the k-mesh. The density, the spin and orbital moments and the elements' shares have a Gaussian smearing of 0.1 eV. The PAW data and the cutoff, of 561 eV, are the defaults of the DFT code."]}, "run_times": {"this_property": ["r²SCAN single point (10 atoms, 288 k-points, spin-polarised): 89 s on 4 vCPUs (Intel Xeon).", "NumPy and SciPy, dipolar sum over the spin density: 8 s on 4 vCPUs (Intel Xeon).", "r²SCAN single point with force-theorem magnetic anisotropy, continued from the converged state, 2 runs (10 atoms, 288 k-points, spin-polarised): 8.3 min (2,304-point k-mesh for the non-self-consistent bands) and 13 min (7,776-point k-mesh for the non-self-consistent bands) on 4 vCPUs (Intel Xeon).", "Together these used 93 vCPU-minutes."]}}